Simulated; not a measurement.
{"formula": "Rb3Ce3TiTe8", "space_group": "R-3m", "property": "relaxed structure and formation energy", "method": {"name": "r²SCAN+rVV10", "program": "dft"}, "notes": ["A learned potential took the relaxation's first steps, and DFT finished it. No distortion of lower symmetry was looked for, except any that an order of spins or orbitals brings, so the crystal may be unstable against one.", "The values with spin–orbit coupling rest on a further run, with no atom moved and the spins started along c. All the others leave it out.", "The hull is built from a list of measured and predicted phases of these elements, in the same method. Most of those were relaxed by a learned potential and then loosely by DFT, which in a few left the potential's cell as it was.", "In our tests the cohesive energies of 22 transition metals missed by 0.4 eV per atom on average, and a compound carries its elements' errors in proportion.", "A label such as Te1 counts that element's sites, in the structure's order.", "The formation energy is relative to bcc Rb, fcc Ce, ω-Ti (lower in r²SCAN+rVV10 than its usual form) and trigonal Te.", "Our list of phases has no other structure of this formula, so none was compared.", "r²SCAN leaves the 4f electron of trivalent Ce at the Fermi level, which can make an insulator a metal. A partly filled 4f shell has several states in r²SCAN, and a calculation can end in one that is up to 0.1 eV per atom above the lowest.", "Its gap is called direct or indirect in the zone of the magnetic cell, which is twice as large as the crystal's primitive cell and folds its bands.", "Beside the open 4f shell of trivalent Ce, Eu or Yb, the gap in r²SCAN+rVV10 usually opens at the 4f levels, and was 4 to 8 times too narrow in our tests on five oxides.", "r²SCAN+rVV10 can choose the wrong magnetic order, or give one to a crystal that really has none.", "The moment on Ce is the spin alone, without the orbital moment, which opposes the spin and is usually larger."], "caution": "Some of these results are doubtful; see the notes after them.", "values": {"formation_energy_eV_per_atom": -1.419, "energy_above_hull_meV_per_atom": 79, "cohesive_energy_eV_per_atom": 4.12, "band_gap_eV": 0.22, "gap_is_direct": true, "least_direct_gap_eV": 0.22, "density_g_per_cm3": 4.79, "volume_Å3_per_atom": 40.37, "magnetic_order": "antiferromagnetic", "kind_of_order_is_decided_in_this_method": false, "net_moment_μB_per_formula_unit": 0.0, "formation_energy_with_spin_orbit_eV_per_atom": -1.412, "band_gap_with_spin_orbit_eV": 0.19, "dimensions_of_bonding": 3, "is_polar": false, "nearest_neighbours_Å": {"Ti–Te": 2.86, "Ce–Te": 3.17, "Rb–Te": 3.6}, "neighbours": {"Rb": "6 Te (2 at 3.60 and 4 at 3.64 Å)", "Ce": "6 Te (2 at 3.17 and 4 at 3.20 Å) [CeTe₆ octahedron, angles 78 to 102°]", "Ti": "6 Te at 2.86 Å [TiTe₆ octahedron]", "Te1": "3 Ce at 3.17 Å and 3 Rb at 3.60 Å", "Te2": "1 Ti at 2.86 Å, 2 Ce at 3.20 Å and 2 Rb at 3.64 Å"}, "lowest_mixture_of_other_formulas": [{"formula": "RbCeTe2", "space_group": "R-3m", "share_of_atoms": 0.8, "formation_energy_eV_per_atom": -1.664, "structure_is_from": "the Materials Project"}, {"formula": "TiTe2", "space_group": "P-3m1", "share_of_atoms": 0.2, "formation_energy_eV_per_atom": -0.83, "structure_is_from": "the Materials Project"}], "energy_above_that_mixture_meV_per_atom": 79}, "structure": {"cell": {"a": 9.01, "c": 25.835}, "sites": [["Rb", "9d", 0.5, 0, 0.5], ["Ce", "9e", 0.5, 0, 0], ["Ti", "3a", 0, 0, 0], ["Te", "6c", 0, 0, 0.263], ["Te", "18h", 0.15, 0.85, 0.0637]], "relaxed_in": "r²SCAN+rVV10", "before_relaxation": {"source": "a calculated one from the Alexandria database", "space_group": "R-3m", "cell": {"a": 8.996, "c": 26.272}, "sites": [["Rb", "9d", 0.5, 0, 0.5], ["Ce", "9e", 0.5, 0, 0], ["Ti", "3a", 0, 0, 0], ["Te", "6c", 0, 0, 0.2644], ["Te", "18h", 0.1534, 0.8466, 0.0628]]}}, "notes_on_the_results": {"notes": ["Through its 6 Te, Ce shares edges with 4 Ce and 2 Ti. Through its 6 Te, Ti shares edges with 6 Ce. That count leaves out Rb.", "The magnetic order is undecided, since the lowest states are too close to rank with confidence.", "Spin–orbit coupling changes the gap by at most a third, and on average narrows the direct gaps by under a third of the least one, so the bands are taken not to be inverted by it. Its band edges weren't searched for again with spin–orbit coupling, so its gap with that may be too wide."], "on_the_method": {"known_error": "On compounds with a large volume per atom in our tests, it missed measured formation enthalpies by 0.06 eV per atom and volumes by 1.7% on average. Its competing phases and elements may have used any of our builds. Put on one zero, their energies agreed within 0.13 meV per atom in nine of ten, but about one magnetic run in fifty ended in another state."}}, "run_times": {"relaxation_and_ground_state": ["The learned potential PET-MAD, first guess at the structure, which DFT may not use (15 atoms): 12 s on 4 vCPUs (AMD EPYC).", "r²SCAN+rVV10 single point, 4 runs (15 atoms, spin-polarised): from 2.7 min (16 k-points) to 7.4 min (36 k-points, light settings) on 4 vCPUs (AMD EPYC), summing to 19 min.", "r²SCAN+rVV10 single point, 4 runs (spin-polarised): from 82 s (15 atoms, 25 k-points, light settings) to 11 min (30 atoms, 16 k-points, light settings) on 16 vCPUs (Intel Xeon), summing to 25 min.", "r²SCAN+rVV10 relaxation, 4 runs (spin-polarised): from 2.0 min (15 atoms, 4×4×4 k-mesh, 2 steps) to 27 min (30 atoms, 32 k-points, 2 steps) on 16 vCPUs, summing to 37 min.", "r²SCAN+rVV10 single point (15 atoms, 25 k-points, light settings): 11 s on 4 vCPUs (AMD EPYC).", "r²SCAN+rVV10 relaxation, with its SCF unconverged (15 atoms, 4×4×4 k-mesh, spin-polarised): 11 min on 16 vCPUs (Intel Xeon).", "r²SCAN+rVV10 single point with band energies (30 atoms, 32 k-points, bands at 55 k-points, spin-polarised): 12 min on 32 vCPUs (Intel Xeon).", "r²SCAN+rVV10 single point with band energies, 2 runs (30 atoms, spin-polarised): 17 min (12 k-points, bands at 10 k-points) and 25 min (32 k-points, bands at 41 k-points) on 16 vCPUs (Intel Xeon).", "r²SCAN+rVV10+SOC single point with band energies, with its SCF unconverged (30 atoms, 12 k-points, bands at 10 k-points): 44 min on 16 vCPUs (AMD EPYC).", "r²SCAN+rVV10+SOC single point with band energies (30 atoms, 12 k-points, bands at 10 k-points): 2.5 h on 32 vCPUs (Intel Xeon).", "Together these used 131 vCPU-hours."]}}